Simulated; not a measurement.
{"formula": "Mn2HfWO8", "space_group": "Cmmm", "property": "infrared spectrum", "method": {"name": "r²SCAN+U (U = 1.7 eV on Mn and 3 eV on W), from the harmonic vibrations at Γ and the Born charges, with those charges from Berry phases, and with the electronic permittivity in HSE06", "program": "dft", "known_error": "In our tests of r²SCAN on 200 measured infrared and Raman lines of 41 crystals, half of the frequencies were within 1.6% and nine in ten within 7%, soft ones worst, but no intensity was compared with a measurement; none of those tests was on a magnet."}, "notes": ["In our tests HSE06's electronic permittivity was 5% below the measured one in MnO, and 7 to 25% below PBEsol+U's in four oxides.", "By symmetry, the optical modes are 5Ag + 3B1g + 4B2g + 3B3g, seen in Raman spectra alone; 6B1u + 6B2u + 5B3u, seen in infrared spectra alone; and Au, seen in neither.", "Only a few kinds of bond are examined in naming a mode's motion, so it may also stretch others.", "The magnetic order has less symmetry than the atoms, and the modes are averaged over its domains, so any splitting that it causes is left out.", "The lines are at their harmonic, transverse frequencies. Stability away from Γ wasn't calculated. Intensities are areas, averaged over directions and for a mole of the formula as it's written. A relative one has the largest as 100, and is null where symmetry forbids the line. Brackets give the direction of the field that is absorbed. Only the main shares of the kinetic energy are given.", "The values leave out spin–orbit coupling.", "The remaining notes are on the crystal's structure and ground state.", "In our tests on oxides, the gap in r²SCAN with a U missed measured ones by 0.5 eV on average, and was about as often too wide as too narrow.", "r²SCAN+U can choose the wrong magnetic order, or give one to a crystal that really has none."], "structure": {"cell": {"a": 6.509, "b": 7.029, "c": 6.022}, "sites": [["Mn", "4k", 0, 0, 0.2491], ["Hf", "2b", 0.5, 0, 0], ["W", "2c", 0.5, 0, 0.5], ["O", "4g", 0.1848, 0, 0], ["O", "4h", 0.1973, 0, 0.5], ["O", "8n", 0, 0.3162, 0.2687]], "relaxed_in": "r²SCAN+U (U = 1.7 eV on Mn and 3 eV on W)", "starting_structure": "a calculated one from the Alexandria database"}, "values": {"infrared_active_lines": 17, "strongest_line_cm-1": 361, "its_intensity_km_per_mol": 4292, "total_intensity_km_per_mol": 15169, "highest_polar_longitudinal_frequency_cm-1": 796, "lines": [{"frequency_cm-1": 48, "symmetry": "B2u (∥ b)", "relative_intensity": 0, "raman_active": false, "kinetic_energy": "Hf 62%, W 33%"}, {"frequency_cm-1": 119, "symmetry": "B1u (∥ c)", "relative_intensity": 8, "raman_active": false, "kinetic_energy": "Mn 45%, Hf 27%, O 19%"}, {"frequency_cm-1": 124, "symmetry": "B1g", "relative_intensity": null, "raman_active": true, "kinetic_energy": "O 100%"}, {"frequency_cm-1": 132, "symmetry": "B3u (∥ a)", "relative_intensity": 2, "raman_active": false, "kinetic_energy": "W 52%, Hf 47%"}, {"frequency_cm-1": 171, "symmetry": "B3g", "relative_intensity": null, "raman_active": true, "kinetic_energy": "Mn 100%"}, {"frequency_cm-1": 184, "symmetry": "B2u (∥ b)", "relative_intensity": 7, "raman_active": false, "kinetic_energy": "Mn 60%, W 19%, O 19%", "motion": "stretches Mn–O"}, {"frequency_cm-1": 210, "symmetry": "B3u (∥ a)", "relative_intensity": 60, "raman_active": false, "kinetic_energy": "O 81%"}, {"frequency_cm-1": 241, "symmetry": "B2g", "relative_intensity": null, "raman_active": true, "kinetic_energy": "Mn 76%, O 24%"}, {"frequency_cm-1": 245, "symmetry": "Au", "relative_intensity": null, "raman_active": false, "kinetic_energy": "O 100%"}, {"frequency_cm-1": 259, "symmetry": "B2u (∥ b)", "relative_intensity": 10, "raman_active": false, "kinetic_energy": "O 85%"}, {"frequency_cm-1": 275, "symmetry": "B1g", "relative_intensity": null, "raman_active": true, "kinetic_energy": "O 100%"}, {"frequency_cm-1": 279, "symmetry": "B1u (∥ c)", "relative_intensity": 24, "raman_active": false, "kinetic_energy": "Hf 39%, W 35%, O 17%"}, {"frequency_cm-1": 295, "symmetry": "B2g", "relative_intensity": null, "raman_active": true, "kinetic_energy": "O 90%"}, {"frequency_cm-1": 313, "symmetry": "B3u (∥ a)", "relative_intensity": 1, "raman_active": false, "kinetic_energy": "Mn 65%"}, {"frequency_cm-1": 314, "symmetry": "B2u (∥ b)", "relative_intensity": 14, "raman_active": false, "kinetic_energy": "O 89%"}, {"frequency_cm-1": 361, "symmetry": "B1u (∥ c)", "relative_intensity": 100, "raman_active": false, "kinetic_energy": "O 69%, W 20%"}, {"frequency_cm-1": 389, "symmetry": "B2g", "relative_intensity": null, "raman_active": true, "kinetic_energy": "O 93%", "motion": "stretches Mn–O"}, {"frequency_cm-1": 391, "symmetry": "Ag", "relative_intensity": null, "raman_active": true, "kinetic_energy": "Mn 98%"}, {"frequency_cm-1": 403, "symmetry": "B1g", "relative_intensity": null, "raman_active": true, "kinetic_energy": "O 100%"}, {"frequency_cm-1": 456, "symmetry": "B2u (∥ b)", "relative_intensity": 2, "raman_active": false, "kinetic_energy": "O 96%"}, {"frequency_cm-1": 463, "symmetry": "B3u (∥ a)", "relative_intensity": 2, "raman_active": false, "kinetic_energy": "O 99%", "motion": "stretches Mn–O and W–O"}, {"frequency_cm-1": 482, "symmetry": "B1u (∥ c)", "relative_intensity": 12, "raman_active": false, "kinetic_energy": "O 83%, Mn 16%", "motion": "stretches Mn–O"}, {"frequency_cm-1": 487, "symmetry": "B3g", "relative_intensity": null, "raman_active": true, "kinetic_energy": "O 100%"}, {"frequency_cm-1": 487, "symmetry": "B2g", "relative_intensity": null, "raman_active": true, "kinetic_energy": "O 93%", "motion": "stretches Mn–O"}, {"frequency_cm-1": 527, "symmetry": "B1u (∥ c)", "relative_intensity": 6, "raman_active": false, "kinetic_energy": "O 96%", "motion": "stretches Mn–O"}, {"frequency_cm-1": 564, "symmetry": "B2u (∥ b)", "relative_intensity": 35, "raman_active": false, "kinetic_energy": "O 87%", "motion": "stretches W–O"}, {"frequency_cm-1": 584, "symmetry": "B3u (∥ a)", "relative_intensity": 67, "raman_active": false, "kinetic_energy": "O 84%, Mn 16%", "motion": "stretches Mn–O"}, {"frequency_cm-1": 603, "symmetry": "Ag", "relative_intensity": null, "raman_active": true, "kinetic_energy": "O 100%", "motion": "stretches W–O and Mn–O"}, {"frequency_cm-1": 621, "symmetry": "B3g", "relative_intensity": null, "raman_active": true, "kinetic_energy": "O 100%", "motion": "stretches W–O"}, {"frequency_cm-1": 635, "symmetry": "Ag", "relative_intensity": null, "raman_active": true, "kinetic_energy": "O 100%", "motion": "stretches Mn–O"}, {"frequency_cm-1": 662, "symmetry": "B1u (∥ c)", "relative_intensity": 4, "raman_active": false, "kinetic_energy": "O 94%", "motion": "stretches Mn–O and W–O"}, {"frequency_cm-1": 774, "symmetry": "Ag", "relative_intensity": null, "raman_active": true, "kinetic_energy": "O 99%", "motion": "stretches Mn–O"}, {"frequency_cm-1": 815, "symmetry": "Ag", "relative_intensity": null, "raman_active": true, "kinetic_energy": "O 99%", "motion": "stretches W–O"}]}, "ground_state": {"method": "r²SCAN+U", "program": "dft", "energy_above_hull_meV_per_atom": 52, "magnetic_order": "antiferromagnetic"}, "notes_on_the_results": {"notes": ["The Born charges, as means over directions and each element's atoms, are 3.64 for Mn, 5.62 for Hf, 7.93 for W and −2.60 for O. A line's dipole needn't follow from the mean Born charges, since their principal values run from 3.11 to 4.56 for Mn, from 2.77 to 7.74 for Hf, from 6.06 to 9.26 for W and from −4.72 to −0.99 for O."]}, "run_times": {"this_property": ["r²SCAN+U finite-difference Γ-point phonons with their ground state (24 atoms, 105 k-points, spin-polarised): 25 min on 16 vCPUs (Intel Xeon).", "r²SCAN+U single point with Berry-phase polarisation, 22 runs (24 atoms, 192 k-points, spin-polarised): 34 s to 2.7 min each on 16 vCPUs, summing to 35 min.", "HSE06 single point (24 atoms, 30 k-points, spin-polarised): 4.0 min on 16 vCPUs (AMD EPYC).", "HSE06 DFPT permittivity and Born charges with their ground state (24 atoms, 30 k-points, further k-points of its own for the field's response, spin-polarised): 9.8 min on 32 vCPUs (AMD EPYC).", "Together these used 22 vCPU-hours."]}}